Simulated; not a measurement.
{"material": "amorphous Sb₂₁Si₁₈S₆₁", "nominal_atomic_percent": {"S": 61.0, "Sb": 21.0, "Si": 18.0}, "how_its_cells_were_made": "A learned potential (a NEP) cooled 6 melts of about 100 atoms (starting temperature 1200 K) at 0.7 K/ps, under 0.3 GPa, and another, PET-MAD, annealed them. VASP, in r²SCAN+rVV10 without spin, then relaxed each glass's atoms and volume at 0 K. The melts were cooled under a load, which was chosen to bring six trial glasses near their measured densities. So fast a quench leaves more disorder than a real glass has, and the composition may really crystallise or unmix.", "cells": 6, "density": {"method": "The volume that VASP's r²SCAN+rVV10 gave after the learned potential's quench.", "known_error": "It was about 4% under the measured density in 32 chalcogenide glasses and films.", "g_per_cm3": 2.95}, "thermal_conductivity": {"method": "Calculated by the harmonic theory of Allen and Feldman, in r²SCAN+rVV10 without spin, by our plane-wave PAW DFT code. That relaxed each cell's atoms again at its volume, to 0.003 eV/Å, and found its force constants by perturbation theory, at 300 eV and Γ. They were interpolated to 4×4×4 wavevectors, with the long-ranged forces of the Born charges. A mode's diffusivity sums its couplings to the others by the heat flux, and we gave that sum's delta function a Gaussian's standard deviation of 0.62 to 0.66 meV, which is four spacings of the lower half of the modes. The modes have Bose–Einstein statistics, and the structure is frozen at every temperature. Anharmonicity, the long free paths of sound waves, any electrons' heat and a film's interfaces are left out.", "known_error": "It usually reads low, and it failed its check on changes. For about 35 chalcogenide glasses and films at room temperature, it gave a median of about 0.75 of the measured value, and 0.6 to 1.15 for eight in ten. Most bulk selenides read about 0.7, as did Ge₂Sb₂Te₅, the best-measured film, while one laboratory's films and two Te-rich glasses mostly read high. It followed the changes among bulk Ge–Ga–Se glasses, but among like tellurides it did worse than assuming none. Other temperatures are unchecked, and many such glasses soften or crystallise below 600 K.", "numerical_tests": "In tests on about ten chalcogenide cells, another k-point moved the value at 300 K by up to 4%, and the recommended 500 eV by about 1% at most. Leaving out the Born charges' forces lowered it by 2 to 6%. VASP's force constants, with our own sum, gave 7% more in one cell. Twice the atoms moved GeSe₂'s by −1 ± 3%.", "cautions": ["Some of these results are doubtful; see the notes after them."], "at_300_k_w_per_m_k": 0.163, "its_standard_error_over_the_cells": 0.008, "by_cell_at_300_k_w_per_m_k": {"1": 0.176, "2": 0.154, "3": 0.147, "4": 0.195, "5": 0.146, "6": 0.162}, "thermal_diffusivity_at_300_k_mm2_per_s": 0.128, "by_temperature_w_per_m_k": {"100 K": 0.132, "150 K": 0.146, "200 K": 0.155, "250 K": 0.16, "300 K": 0.163, "400 K": 0.167, "500 K": 0.17, "600 K": 0.171}, "notes_on_the_results": {"cautions": ["In cells 1 and 3, some interpolated modes away from Γ are imaginary, and are left out."]}}, "minimum_thermal_conductivity": {"method": "Cahill and Pohl's formula, for comparison, with the speeds of sound from Voigt's averages of VASP's r²SCAN+rVV10 elastic constants. For those a learned potential proposed how the ions follow a strain.", "known_error": "It reads high. For about 35 chalcogenides, the value at 300 K was a median 1.3 times the measured one, and 1.1 to 2.1 for eight in ten. Such cells' Young's moduli average about 14% under the measured ones, so the speeds are probably a little low.", "longitudinal_and_transverse_speeds_km_per_s": [2.59, 1.37], "at_300_k_w_per_m_k": 0.31, "at_high_temperature_w_per_m_k": 0.32}, "thermodynamics": {"method": "Our harmonic sums over the same r²SCAN+rVV10 modes of our DFT code, at constant volume.", "known_error": "They weren't checked against measurements. They leave out anharmonicity, expansion, the glass transition and the configurational entropy.", "heat_capacity_j_per_g_k": {"100 K": 0.253, "150 K": 0.327, "200 K": 0.376, "250 K": 0.409, "300 K": 0.431, "400 K": 0.456, "500 K": 0.47, "600 K": 0.478}, "vibrational_entropy_at_300_k_j_per_k_and_mole_of_atoms": 31.4, "zero_point_energy_mev_per_atom": 44.6}, "vibrations": {"method": "Our sums over the same harmonic r²SCAN+rVV10 modes and Allen–Feldman diffusivities of our DFT code, with the cells pooled. A participation ratio is 1 where all atoms share a mode's energy equally.", "known_error": "They weren't checked against measurements. In four cells of various glasses, VASP's wavenumbers agreed within about 5 cm⁻¹ (root mean square). So small a cell describes the lowest band poorly, and overstates a localised mode's participation ratio.", "columns": ["per cent of the modes", "their mean diffusivity in mm²/s", "per cent of the conductivity at 300 K", "their mean participation ratio at Γ", "per cent of the infrared intensity at Γ, by the Born charges of every cell"], "by_wavenumber_per_cm": {"0 to 50": [10.4, 0.379, 35.1, 0.32, 0.7], "50 to 100": [15.3, 0.21, 28.6, 0.35, 2.5], "100 to 150": [14.3, 0.121, 15.1, 0.33, 4.1], "150 to 200": [11.3, 0.063, 6.1, 0.24, 3.6], "200 to 250": [6.8, 0.039, 2.2, 0.19, 3.5], "250 to 300": [8.0, 0.058, 3.6, 0.13, 12.9], "300 to 350": [9.1, 0.051, 3.4, 0.11, 10.4], "350 to 400": [5.2, 0.014, 0.5, 0.09, 2.5], "400 to 450": [3.9, 0.006, 0.2, 0.07, 1.5], "450 to 500": [2.9, 0.064, 1.1, 0.09, 21.4], "500 to 550": [6.3, 0.075, 2.6, 0.11, 23.9], "550 to 600": [5.5, 0.057, 1.5, 0.1, 12.1], "600 to 650": [1.1, 0.009, 0.0, 0.04, 1.0]}}, "dielectric_response": {"method": "Perturbation theory in r²SCAN+rVV10 by our DFT code, on one shifted k-point, with the ions' part from the harmonic modes at Γ. One soft mode can dominate that part in a cell, so these are medians over every cell.", "known_error": "These weren't checked against measurements, and defect levels in a quenched cell's gap can inflate them. In 99 chalcogenide cells the electronic constant was a median 6% above that of a method in VASP, and the static one 9%.", "electronic_dielectric_constant": 5.31, "static_dielectric_constant": 10.2, "mean_born_charges_e": {"S": -1.51, "Sb": 2.22, "Si": 2.54}}, "run_times": ["r²SCAN+rVV10 relaxation, perturbation theory with a field and Allen–Feldman sums in our DFT code, 6 runs (98 to 102 atoms): 493 to 663 s each on 16 vCPUs (AMD EPYC)."]}